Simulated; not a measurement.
{"formula": "NiCr7O12", "space_group": "R3c", "property": "Bader charges", "method": {"name": "r²SCAN+U (U = 2.4 eV on Ni and 1 eV on Cr), with Bader's analysis of the density", "program": "our DFT code", "known_error": "In our tests on over 100 crystals, our DFT code's and VASP's mean charges of an element differed by 0.01 e in the median, and by about 0.3 e at most, in perchlorates, where our DFT code's match a calculation with all the electrons."}, "notes": ["Sites are numbered by element in the order of the structure's list, and are given only where an element's atoms differ by 0.05 e or more.", "A range is over the atoms of one site, which the magnetic order or its distortion makes unlike.", "A Bader charge is not an oxidation state: in a salt it's usually smaller, and in an alloy it also counts how the atoms share the space.", "Our own script averages the atoms' charges, and gives any maximum of the density on a bond between two like atoms of a non-metal or metalloid to those atoms.", "Electrons between the atoms, as in an electride, count as an atom's unless the density has a maximum there.", "The remaining notes are on the crystal's structure and ground state.", "r²SCAN+U can choose the wrong magnetic order, or give one to a crystal that really has none."], "caution": "The crystal's structure or ground state is in some doubt; see the notes after the results.", "values": {"mean_charges_e": {"Ni": 1.36, "Cr": 1.89, "O": -1.22}, "charges_of_unlike_sites_e": {"O1": -1.23, "O2": -1.21, "O3": {"from": -1.23, "to": -1.16}, "O4": -1.23}, "mean_basin_volumes_Å3": {"Ni": 8.4, "Cr": 7.6, "O": 11.0}}, "structure": {"cell": {"a": 9.932, "c": 13.57}, "sites": [["Ni", "6a", 0, 0, 0.0003], ["Cr", "6a", 0, 0, 0.1974], ["Cr", "18b", 0.0003, 0.5009, 0.0039], ["Cr", "18b", 0.0012, 0.5001, 0.7004], ["O", "18b", 0.0004, 0.3471, 0.6023], ["O", "18b", 0.0142, 0.1856, 0.4342], ["O", "18b", 0.1551, -0.0015, 0.1042], ["O", "18b", 0.1681, 0.4867, 0.4352]], "relaxed_in": "r²SCAN+U (U = 2.4 eV on Ni and 1 eV on Cr)", "starting_structure": "a calculated one from the Open Quantum Materials Database"}, "ground_state": {"method": "r²SCAN+U", "program": "our DFT code", "energy_above_hull_meV_per_atom": 23, "magnetic_order": "ferrimagnetic", "kind_of_order_is_decided_in_this_method": false}, "notes_on_the_results": {"notes": ["The remaining notes are on the crystal's structure and ground state.", "The magnetic order is undecided, since the lowest states are too close to rank with confidence.", "In its magnetic order, a distortion shifts atoms by up to 0.03 Å, which is averaged out in the structure that is given.", "The ground state's Fermi level lies about 0.2 eV below a gap of about 2.4 eV, with 2 holes between them for every 40 atoms. A functional without exact exchange, or a high symmetry, can spread out a carrier that the real crystal traps.", "The crystal comes out as a metal with its U, which suits insulators: a U favours moments, and an order of charges or orbitals that would open a gap can be missed."]}, "run_times": {"this_property": ["Our DFT code, r²SCAN+U single point with Bader charges (40 atoms, 256 k-points, spin-polarised): 12 min on 32 vCPUs (Intel Xeon)."]}}